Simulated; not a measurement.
{"formula": "YAg5Se4", "space_group": "Immm", "property": "Bader charges", "method": {"name": "r²SCAN, with Bader's analysis of the density", "program": "our DFT code", "known_error": "In our tests on over 100 crystals, our DFT code's and VASP's mean charges of an element differed by 0.01 e in the median, and by about 0.3 e at most, in perchlorates, where our DFT code's match a calculation with all the electrons."}, "notes": ["Sites are numbered by element in the order of the structure's list, and are given only where an element's atoms differ by 0.05 e or more.", "A Bader charge is not an oxidation state: in a salt it's usually smaller, and in an alloy it also counts how the atoms share the space.", "Our own script averages the atoms' charges, and gives any maximum of the density on a bond between two like atoms of a non-metal or metalloid to those atoms.", "The remaining notes are on the crystal's structure and ground state.", "r²SCAN puts Cu's and Ag's filled d levels too high, so such a compound's gap is typically 0.6 to 1.1 eV too narrow, and can close."], "structure": {"cell": {"a": 4.197, "b": 7.76, "c": 14.552}, "sites": [["Ag", "2a", 0, 0, 0], ["Ag", "8l", 0, 0.2373, 0.3173], ["Y", "2d", 0.5, 0, 0.5], ["Se", "4h", 0, 0.2609, 0.5], ["Se", "4j", 0.5, 0, 0.3004]], "relaxed_in": "r²SCAN", "starting_structure": "a calculated one from the Alexandria database"}, "values": {"mean_charges_e": {"Ag": 0.33, "Y": 1.98, "Se": -0.91}, "charges_of_unlike_sites_e": {"Ag1": 0.41, "Ag2": 0.31, "Se1": -1.01, "Se2": -0.81}, "mean_basin_volumes_Å3": {"Ag": 22.1, "Y": 15.5, "Se": 27.7}}, "ground_state": {"method": "r²SCAN", "program": "our DFT code", "energy_above_hull_meV_per_atom": 66, "magnetic_order": "none"}, "run_times": {"this_property": ["Our DFT code, r²SCAN single point with Bader charges (10 atoms, 192 k-points): 25 s on 4 vCPUs (AMD EPYC)."]}}